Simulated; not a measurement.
{"formula": "Bi2O2Se", "space_group": "I4/mmm", "property": "lattice thermal conductivity", "of": {"temperature_K": 300}, "method": {"name": "the phonons' Boltzmann equation with three-phonon, four-phonon and isotope scattering, and wave-like tunnelling between branches, on forces from r²SCAN", "program": "The DFT code, phono3py 4.13 and FourPhonon 1.3, with our own scripts for the force constants", "known_error": "In our tests near 300 K, some in PBEsol, crystals that were too anharmonic for this method or had imaginary modes came out at 0.3 to 4 times the measured value."}, "notes": ["The crystal is taken as perfectly ordered, and any mixing of its elements on one kind of site, as in a solid solution, would usually lower the conductivity, and greatly if their masses differ widely.", "Wavevectors q are in the reciprocal axes of the conventional cell.", "The vibrations are calculated without spin–orbit coupling, which can shift them with such heavy atoms.", "The remaining notes are on the crystal's structure and ground state.", "Without spin–orbit coupling, the gap in r²SCAN of a compound of Pb, Bi or Po can be far wider than the real one, as it is in PbTe and Bi₂Te₃.", "With spin–orbit coupling a gap in r²SCAN is usually too narrow, so it needn't be nearer the real one than the gap without."], "caution": "Some of these results are doubtful; see the notes after them.", "structure": {"cell": {"a": 3.893, "c": 12.287}, "sites": [["Bi", "4e", 0, 0, 0.3524], ["O", "4d", 0, 0.5, 0.25], ["Se", "2a", 0, 0, 0]], "relaxed_in": "r²SCAN", "starting_structure": "a calculated one from the Materials Project"}, "values": {"conductivity_W_per_m_K": null}, "measured": ["The measured thermal conductivity of the lattice is 0.92 ± 0.14 W/(m K), along c, at 300 K, by frequency-domain thermoreflectance, on a single crystal (Li et al., arXiv:2610.39213, 2026).", "The measured thermal conductivity of the lattice is 1.74 W/(m K), in the basal plane, at 300 K, by frequency-domain thermoreflectance, on a single crystal (Li et al., arXiv:2610.39213, 2026).", "Defects scatter too, so a real sample's value tends to lie below a perfect crystal's."], "ground_state": {"method": "r²SCAN", "program": "dft", "energy_above_hull_meV_per_atom": 0, "magnetic_order": "none"}, "notes_on_the_results": {"notes": ["The conductivity isn't settled, since at 300 K the calculated widths of its phonons are on average 9.5% of their frequencies, and we trust this perturbation theory only up to 8%. The fitted force constants give no imaginary phonon.", "The solution itself came to 1.37 W/(m K), as a mean over directions. That and the figures below may be far off, and count as no values. In our tests, crystals that were too anharmonic mostly came out at 0.4 to 0.9 times their measured conductivities, but CuI at 4 times. The force constants were fitted to the forces in 102 randomly displaced supercells, with Born charges found by perturbation theory with r²SCAN.", "By direction, the solution came to 1.67 W/(m K) in the plane of a and b, and 0.78 along c.", "The heat capacity is 2.01 MJ/(m³ K). In displacements as large as classical thermal motion's, the cubic forces are 16% of the harmonic ones. The strongest bonds set that figure, which says little of a loosely held atom. Over all the modes, most of which carry little heat, the phonons' widths are on average 9.5% of their frequencies. Four-phonon collisions make 27% of the scattering of those that carry the heat.", "Half of the heat is carried by phonons below 78 cm⁻¹, and nine tenths below 343, in a spectrum that reaches 511 and whose widest gap runs from 166 to 230. Half is carried by free paths of over 1.4 nm, in modes that hold 18% of the heat capacity. Half is carried by phonons that are faster than 1.9 km/s, and half by those that live longer than 0.83 ps. These medians follow whichever modes still carry the heat, so more scattering can raise them. Those figures are of the mean over directions. In the worst one, half of the heat is carried by modes that hold 2.1% of the heat capacity, and the carriers' median speed that way is 1.3 km/s and their median lifetime 1.4 ps. In the best, those are 11%, 1.5 km/s and 0.75 ps.", "By frequency, in steps of 50 cm⁻¹ from zero, the shares of the heat are 28, 32, 13, 1, 1, 8, 8, 3 and 4%, with 2% above 450. By branch, counted from the lowest at each wavevector, the first 6 carry 15, 14, 10, 7, 7 and 5%, and the other 9 together 42%.", "These are the 8 modes with the largest shares of the heat on this mesh of 2,890 wavevectors, each with its number of equivalent wavevectors, its frequency, speed and lifetime, and their joint share: branch 3 at q = (1/17, 0, 0), ×4, 21 cm⁻¹, 4.1 km/s, 7.2 ps, 1.3%; branch 2 at q = (1/17, 1/17, 1/5), ×8, 18 cm⁻¹, 2.5 km/s, 8.9 ps, 0.9%; branch 2 at q = (1/17, 0, 1/5), ×8, 16 cm⁻¹, 2.0 km/s, 9.4 ps, 0.7%; branch 1 at q = (2/17, 1/17, 1/5), ×16, 19 cm⁻¹, 2.3 km/s, 4.7 ps, 0.7%; branch 3 at q = (0, 0, 1/5), ×2, 20 cm⁻¹, 3.6 km/s, 8.6 ps, 0.7%; branch 2 at q = (1/17, 0, 0), ×4, 12 cm⁻¹, 2.1 km/s, 9.6 ps, 0.5%; branch 3 at q = (1/17, 0, 1/5), ×8, 24 cm⁻¹, 2.9 km/s, 2.6 ps, 0.4%; branch 3 at q = (1/17, 1/17, 0), ×4, 31 cm⁻¹, 4.2 km/s, 2.4 ps, 0.4%. The modes nearest Γ also stand for the longer waves that the mesh misses, so their shares, and those of the lowest frequencies, depend on the mesh. The four-phonon rates are sampled at random, so the lifetime and share of a mode that is scattered mostly that way can be far off.", "It would be 42% higher without four-phonon scattering, the same with one isotope of each element, and 6% lower by relaxation times, which treat every collision as resisting the flow. Tunnelling between modes gives 20% of it, or 0.27 W/(m K), which is left out of the shares of the heat above. Tunnelling isn't calculated again for any figure in grains, with one isotope or without four-phonon scattering. Our own correction for the longest sound waves, which phono3py's mesh samples poorly, gives 2% of the conductivity. In grains of 100 nm, whose walls scatter every phonon, it is 1.34 W/(m K), or 98% as much.", "At 300 K its phonons are strongly damped. Heat then also shifts their frequencies, which is left out, and can change the value by a third or more.", "A separate calculation of its harmonic spectrum, by frozen waves, found no imaginary mode at its own wavevectors."]}, "run_times": {"this_property": ["Drawing of randomly displaced supercells: 1 s on 4 vCPUs (AMD EPYC).", "r²SCAN single point, 100 runs: from 17 s (20 atoms, 12 k-points) to 65 s (30 atoms, 15 k-points) on 4 vCPUs, summing to 62 min.", "r²SCAN single point, 6 runs (30 atoms): from 12 s (18 k-points) to 29 s (36 k-points) on 16 vCPUs, summing to 1.9 min.", "r²SCAN DFPT permittivity and Born charges with their ground state (5 atoms, 147 k-points, 1,728-point k-mesh for the field's response in a reduced basis): 4.0 min on 16 vCPUs (AMD EPYC).", "phono3py and FourPhonon, phonon Boltzmann transport with three-phonon scattering and randomly sampled four-phonon processes, after a fit of force constants to given forces (5 atoms, 2,890 three-phonon q-points): 4.7 min on 16 vCPUs (AMD EPYC).", "Together these used 6.9 vCPU-hours."]}}